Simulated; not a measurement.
{"formula": "CaAl4O7", "space_group": "C2/c", "property": "doping limits", "method": {"name": "r²SCAN supercells of the charged native defects, at one k-point, corrected for their size, and set against HSE06's band edges", "program": "VASP 6.6.1, with our DFT code for the band edges and the permittivity, and pydefect 0.10.1 for the correction", "known_error": "Where two crystals' limits differed by 0.75 eV or more, the one with the lower value had reached the higher measured carrier density in 26 of 26 p-type pairs, mostly against three oxides, and 36 of 47 n-type ones, and in wide gaps the limits can be too hopeful by 0.7 eV or more."}, "notes": ["The limits are from vacancies of Ca, Al and O; interstitial Ca, Al and O; the antisites O on Ca, O on Al, Ca on O, Al on O, Al on Ca and Ca on Al. Of the sites of O, only three were calculated. Net charges are in brackets, with any spin. With its electrons paired, each is taken at its usual charges, or, if it has none, at growing charges of both signs, up to one that is too great for it, and beyond 4 only as far as its ions' full charges lead. Unpaired electrons are tried where one of those states has a level for them. A listed state needn't be the defect's stable one anywhere in the gap, and at a high charge may include carriers that the host traps beside it. The supercell has 96 atoms, and its images lie 10.4 Å apart. There, at one mean-value k-point, away from Γ, VASP relaxed 109 defect structures with PBEsol, and then, with r²SCAN, each defect's best at each charge that it held. A relaxation stops, often at its first step in the second functional, once it is predicted to gain under 4 meV more in the first or 8 meV in the second, and that gain is counted. One that runs out of steps may have up to 50 meV left. The size correction (after Kumagai and Oba) uses a static permittivity of 6.2 to 13.5 by axis.", "A limit is the Fermi level at which the first of these native defects costs nothing, and says nothing of whether a dopant dissolves or is shallow.", "The remaining notes are on the crystal's structure and ground state.", "The gap in r²SCAN is typically 20 to 30% too narrow, by our tests."], "caution": "Some of these results are doubtful; see the notes after them.", "structure": {"cell": {"a": 12.855, "b": 8.876, "c": 5.449, "beta": 106.51}, "sites": [["Ca", "4e", 0, 0.1937, 0.25], ["Al", "8f", 0.1204, 0.4405, 0.7442], ["Al", "8f", 0.1632, 0.0861, 0.8038], ["O", "4e", 0, 0.4681, 0.25], ["O", "8f", 0.1152, 0.0532, 0.0689], ["O", "8f", 0.1185, 0.2549, 0.6489], ["O", "8f", 0.1929, 0.4436, 0.0808]], "relaxed_in": "r²SCAN", "starting_structure": "a measured one from the Crystallography Open Database"}, "values": {"host_band_gap_eV": 5.83, "p_type_limit_above_valence_band_eV": 1.15, "n_type_limit_below_conduction_band_eV": -0.29, "growth_for_these_limits": "the best for each doping", "are_only_lower_bounds": true}, "ground_state": {"method": "r²SCAN", "program": "our DFT code", "energy_above_hull_meV_per_atom": 3, "magnetic_order": "none"}, "notes_on_the_results": {"notes": ["Aligned by the mean electrostatic potential, HSE06's valence-band top lies 0.83 eV below r²SCAN's, and its conduction-band bottom 0.22 eV above r²SCAN's, whose gap is 4.78 eV with the supercell's settings. The chemical potentials are bounded by the crystal's competing phases, calculated in our DFT code with r²SCAN at 0 K, and by O₂ at 1000 K and 1 bar, with free energies from CODATA and the NIST-JANAF tables. Any lower form of its own formula is ignored. These energies put the crystal 3 meV per atom above its competing phases of other formulas, which is within the functional's error, so it is taken as level with them, which narrows the chemical potentials' range or fixes them.", "p-type limit: 1.15 eV, counted from the valence-band top into the gap. With the Fermi level there, interstitial Ca (2+) costs nothing. This is with chemical potentials, counted from the elements at 0 K, of −5.65 eV for Ca, −6.62 eV for Al and −1.10 eV for O, in equilibrium with O₂ gas at 1000 K and 1 bar, solid Al₂O₃ from the Materials Project and solid CaAl₂O₄ from the Materials Project.", "In that growth, with the Fermi level at the valence-band top, the formation energies, in the order in which the donors would pin it, are −2.30 eV for interstitial Ca (2+), −2.12 eV for interstitial Al (3+), −1.12 eV for the O vacancy (2+), −1.04 eV for Ca on O (4+), 0.03 eV for Al on O (5+), 0.86 eV for Ca on O (3+, spin 1/2), 2.22 eV for Al on O (4+, spin 1/2), 0.82 eV for Al on Ca (+), 3.52 eV for Al on O (3+), 2.90 eV for interstitial Al (2+, spin 1/2), 3.10 eV for Ca on O (2+), 5.98 eV for O on Al (3+), 5.64 eV for O on Al (2+, spin 1/2), 7.22 eV for Al on O (2+, spin 1/2), 6.64 eV for O on Al (+) and 11.36 eV for Al on O (+). Where a defect costs more at a greater charge, by these energies it never takes that charge with the Fermi level in the gap. For a lower form of Ca on O (4+) and a lower form of Al on O (5+) there is only a rough estimate from PBEsol, by which each would pin the Fermi level later. Interstitial Ca (2+) has 6 O at 2.24 to 2.57 Å.", "n-type limit: −0.29 eV, counted from the conduction-band bottom into the gap, and so inside the band. Only with the Fermi level there would interstitial O (2−) cost nothing. In a gap this wide, the error in that edge leaves it open whether n-type doping is hindered. This is with chemical potentials, counted from the elements at 0 K, of −1.23 eV for Ca, 0.00 eV for Al and −5.51 eV for O, in equilibrium with elemental Al, solid Al₂O₃ from the Materials Project and solid CaAl₂O₄ from the Materials Project.", "In that growth, with the Fermi level at the conduction-band bottom, the formation energies, in the order in which the acceptors would pin it, are 0.59 eV for interstitial O (2−), 1.69 eV for the Al vacancy (3−), 1.19 eV for the Ca vacancy (2−), 0.78 eV for Ca on Al (−), 3.20 eV for O on Ca (4−), 4.75 eV for O on Al (5−), 3.92 eV for Al on O (3−), 7.08 eV for O on Al (4−, spin 1/2), 3.68 eV for Al on O (2−, spin 1/2), 5.65 eV for O on Ca (3−, spin 1/2), 4.64 eV for the Al vacancy (2−, spin 1/2), 7.30 eV for O on Al (3−), 5.21 eV for Ca on O (2−), 3.75 eV for interstitial O (−, spin 1/2), 7.62 eV for O on Ca (2−), 4.22 eV for Al on O (−), 10.14 eV for O on Al (2−, spin 1/2), 5.12 eV for Ca on O (−, spin 1/2), 5.39 eV for the Ca vacancy (−, spin 1/2), 11.54 eV for O on Ca (−, spin 1/2) and 14.17 eV for O on Al (−). Where a defect costs more at a greater charge, by these energies it never takes that charge with the Fermi level in the gap. For Ca on O (4−) there is only a rough estimate from PBEsol, by which it would pin the Fermi level later. Interstitial O (2−) has 3 Al at 1.79 to 1.92 Å, and one O atom has moved 0.9 Å away from it.", "HSE06 often falls short in a gap this wide. DD-RSH-CAM, a hybrid whose exact exchange follows the crystal's screening in r²SCAN, puts the band edges 8.3 eV apart, by our DFT code and without spin–orbit coupling. In oxides that is often 0.5 eV or more too wide. With its edges in place of HSE06's, the same defects would give a p-type limit of 2.95 eV and an n-type limit of 0.36 eV. That can't be trusted across so large a difference, but the limits from HSE06 are probably too hopeful.", "O on Ca (2+) and O on Ca (+) are left out, since each doesn't hold that charge here, and takes electrons from the valence band or from distant atoms. Whether a defect holds a charge was tested only in PBEsol or r²SCAN, so a state that is left out might be held with the Fermi level between r²SCAN's band edge and HSE06's. One of the runs for O on Al (3+) gave no usable energy, so a cheaper form may have been missed. A hole or an electron in a wide orbital that is made of a band's own states is taken to move with that band's edge from r²SCAN to HSE06. The formation energies above include that change, which is 0.22 eV for interstitial Al (2+, spin 1/2)."]}, "run_times": {"this_property": ["Our DFT code, r²SCAN single point (24 atoms, 36 k-points): 13 s on 4 vCPUs (AMD EPYC).", "Our DFT code, HSE06 single point (24 atoms, 30 k-points): 58 s on 16 vCPUs (AMD EPYC).", "Our DFT code, r²SCAN single point with band energies (24 atoms, 60 k-points, bands at 4 k-points): 16 s on 4 vCPUs (AMD EPYC).", "Our DFT code, r²SCAN DFPT Γ-point phonons, permittivity and Born charges with their ground state (24 atoms, 36 k-points, further k-points of its own for the field's response): 36 s on 16 vCPUs (AMD EPYC).", "pydefect, finite-size charge corrections, 145 runs: 2 to 5 s each on 4 vCPUs, summing to 6.0 min.", "Our DFT code, r²SCAN DFPT permittivity and Born charges with their ground state (24 atoms, 36 k-points, further k-points of its own for the field's response): 15 s on 16 vCPUs (AMD EPYC).", "Our DFT code, RPA@r²SCAN dielectric matrix at one q-point with its ground state (24 atoms, 2 k-points, 1,243 empty bands, 150 eV screening cutoff): 21 s on 16 vCPUs (AMD EPYC).", "Our DFT code, DD-RSH-CAM single point (24 atoms, 30 k-points): 73 s on 16 vCPUs (AMD EPYC).", "Its runs, timed or not, include those on the perfect crystal, and any on an element, but not those behind its hull of competing phases."]}}